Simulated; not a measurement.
{"formula": "Al2Se3", "space_group": "Cc", "property": "point defect", "of": {"defect": "Si on Al's site", "site": ["Al", "4a", 0, 0.0847, 0]}, "method": {"name": "r²SCAN+rVV10 supercell at one k-point, searched from several starting structures in PBEsol, corrected for its size, and set against HSE06's band edges", "program": "VASP 6.6.1, with our DFT code for the band edges and the permittivity, and pydefect 0.10.1 for the correction"}, "notes": ["Charges from +1 to −3 were calculated, in a supercell of 50 atoms whose images lie 10.8 Å apart. There, at one mean-value k-point, away from Γ, VASP relaxed 21 defect structures with PBEsol, and then, with r²SCAN+rVV10, the best at each charge that the defect held. A relaxation stops, often at its first step in the second functional, once it is predicted to gain under 4 meV more in the first or 8 meV in the second, and that gain is counted. One that runs out of steps may have up to 50 meV left. The size correction (after Kumagai and Oba) uses a static permittivity of 7.6 to 8.9 by axis. Of two sites it is on the one that is lowest at a charge of +1, by 0.01 eV in PBEsol. Its other charges were started only there, and on another site its levels may differ.", "The remaining notes are on the crystal's structure and ground state.", "A crystal with this formula and space group has been made, but this one began from another, predicted structure, and needn't have the same arrangement of atoms.", "The gap in r²SCAN+rVV10 is typically 20 to 30% too narrow, by our tests."], "caution": "Some of these results are doubtful; see the notes after them.", "structure": {"cell": {"a": 6.68, "b": 11.725, "c": 6.656, "beta": 108.64}, "sites": [["Al", "4a", 0, 0.0847, 0], ["Al", "4a", 0.0314, 0.2525, 0.5026], ["Se", "4a", 0.1352, 0.4152, 0.3644], ["Se", "4a", 0.1457, 0.2542, 0.8877], ["Se", "4a", 0.1586, 0.0792, 0.3837]], "relaxed_in": "r²SCAN+rVV10", "starting_structure": "a calculated one from the Alexandria database"}, "values": {"host_band_gap_eV": 2.97, "stable_charges": [1, -1], "transition_levels": [{"charges": "+1/-1", "above_valence_band_eV": 1.96, "below_conduction_band_eV": 1.01}], "formation_energy_with_fermi_level_at_valence_band_top_eV": {"+1": -0.58, "0": 1.56, "-1": 3.34, "-2": 6.52, "-3": 9.88}, "formation_energy_with_fermi_level_in_mid_gap_eV": 0.91, "growth_for_these_energies": {"favours_the_defect": "most", "chemical_potentials_from_elements_at_0_K_eV": {"Si": -0.03, "Al": -1.36}, "in_equilibrium_with": ["solid AlSiSe₃ (structure by analogy)"]}, "capture_of_a_carrier": {"charge_before": -1, "captures": "hole", "zero_phonon_line_eV": 1.79, "relaxation_energy_eV": 0.95, "mean_phonon_energy_meV": 24, "huang_rhys_factor": 39.0, "classical_barrier_to_nonradiative_capture_eV": 0.18, "emission_peak_if_radiative_eV": 0.84, "emission_width_at_300_K_eV": 0.54}}, "ground_state": {"method": "r²SCAN+rVV10", "program": "our DFT code", "energy_above_hull_meV_per_atom": 5, "magnetic_order": "none"}, "notes_on_the_results": {"notes": ["Aligned by the mean electrostatic potential, HSE06's valence-band top lies 0.35 eV below r²SCAN+rVV10's, and its conduction-band bottom 0.14 eV above r²SCAN+rVV10's, whose gap is 2.48 eV with the supercell's settings. Unless it is said below, a deep level stays put while those edges move, so its depth changes by that edge's shift.", "The level (+1/−1) takes more than one electron at once (negative U), and there the charge 0 lies 0.17 eV higher.", "At a charge of +1, it has 4 Se at 2.22 to 2.34 Å, where Al had 4 Se at 2.31 to 2.44 Å. At a charge of −1, it has 3 Se at 2.26 to 2.42 Å and 2 Al at 2.61 to 2.69 Å, where Al had 4 Se at 2.31 to 2.44 Å (of which 1 Se is now 3.77 Å away), and lies 1.4 Å off the site.", "At a charge of −3 it or the atoms near it can rearrange, but the best such structure that was found misses being stable by 0.60 eV where it comes nearest: it has 3 Se at 2.46 to 2.75 Å and 2 Al at 2.52 to 2.98 Å, where Al had 4 Se at 2.31 to 2.44 Å (of which 1 Se is now 3.26 Å away), and lies 1.3 Å off the site, and one Se atom has moved 1.5 Å away from the defect's site.", "At a charge of −1 the defect can capture a hole from the valence-band top, which frees 1.79 eV. The atoms then move, by 8.3 amu^½ Å in mass-weighted distance, and give 0.95 eV to phonons, so the emission peaks at 0.84 eV. Of that relaxation, 0.09 eV is the correction for the cell's size, mostly for the ions' polarisation beyond it. The motion and its forces are only those within the cell. By the forces that set off that motion, the phonons' mean energy is 24 meV, and so the Huang–Rhys factor is 39. That makes the band 0.36 eV wide at half its height in the cold, and 0.54 eV at 300 K. The two states' parabolas cross 0.18 eV up, which is the classical barrier to capture without light. Any error in HSE06's gap passes into these energies. This capture is at the level (0/−1), 1.79 eV above the valence-band top and 1.18 eV below the conduction-band bottom. That isn't among the levels above, since the state at a charge of 0 misses being stable by 0.17 eV where it comes nearest. In that state, with one unpaired electron and 56% of the atoms' spin on one Si and one Se, it has 4 Se at 2.28 to 2.50 Å, where Al had 4 Se at 2.31 to 2.44 Å. Stiff modes rule the phonons' mean energy, so the Huang–Rhys factor is a lower bound. In our tests in GaN, this method's emission peaks were 0.15 to 0.9 eV too low.", "With the Fermi level less than 0.58 eV above the valence-band top its energy is below zero, so it would form until it had pushed the Fermi level back.", "The size correction reaches 1.6 eV, so the energy at a charge of −3 is less sure. Only the nearest neighbours are listed, so longer bonds may be left out. HSE06 often makes so wide a gap too narrow, by a few tenths of an eV or, in the widest, by over 2 eV, so levels may lie further from one edge or both than is given, and one just inside the true gap may be missed. The edges' error also passes into the formation energies of charged states, and of those with a shallow or localised carrier.", "The remaining notes are on the crystal's structure and ground state.", "The crystal lies 5 meV per atom above another structure of this formula, one built by analogy with a form of GaCrSe₃, in space group Pnma."], "on_the_method": {"known_error": "Twenty donors' levels were 0.15 eV from measured ones on average, but the seven deeper than 0.1 eV were 0.4 off and the worst 1.4; formation energies were 0.5 eV off for Schottky and Frenkel pairs, nearly all in halides, and a like calculation of neutral oxygen vacancies was 0.8 eV off."}}, "run_times": {"this_property": ["Our DFT code, r²SCAN single point, 2 runs (10 atoms): 12 s (36 k-points) and 28 s (180 k-points) on 4 vCPUs (AMD EPYC).", "Our DFT code, r²SCAN single point with band energies (10 atoms, 36 k-points, bands at 97 k-points): 10 s on 16 vCPUs (AMD EPYC).", "Our DFT code, r²SCAN single point with band energies, 2 runs (10 atoms): 12 s (36 k-points, bands at 11 k-points) and 21 s (80 k-points, bands at 4 k-points) on 4 vCPUs.", "Our DFT code, HSE06 single point (10 atoms, 36 k-points): 47 s on 16 vCPUs (Intel Xeon).", "Our DFT code, r²SCAN DFPT Γ-point phonons, permittivity and Born charges with their ground state (10 atoms, 4×4×4 k-mesh, further k-points of its own for the field's response): 72 s on 16 vCPUs (Intel Xeon).", "pydefect, finite-size charge corrections, 23 runs: 2 to 3 s each on 4 vCPUs (AMD EPYC), summing to 55 s.", "Its runs, timed or not, include those on the perfect crystal, and any on an element, but not those behind its hull of competing phases."]}}